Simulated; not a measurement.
{"formula": "FeGa3", "space_group": "P4_2/mnm", "property": "point defect", "of": {"defect": "Si on Ga's site", "site": ["Ga", "8j", 0.3447, 0.3447, 0.2637]}, "method": {"name": "r²SCAN supercell at one k-point, searched from several starting structures in PBEsol, corrected for its size, and set against HSE06's band edges", "program": "VASP 6.6.1, with our DFT code for the band edges and the permittivity, and pydefect 0.10.1 for the correction", "known_error": "Twenty donors' levels were 0.15 eV from measured ones on average, but the seven deeper than 0.1 eV were 0.4 off and the worst 1.4; formation energies were 0.5 eV off for Schottky and Frenkel pairs, nearly all in halides, and a like calculation of neutral oxygen vacancies was 0.8 eV off."}, "notes": ["Charges from +1 to −1 were calculated, in a supercell of 64 atoms whose images lie 10.9 Å apart. There, at one mean-value k-point, away from Γ, VASP relaxed nine defect structures with PBEsol, and then, with r²SCAN, the best at each charge that the defect held. A relaxation stops, often at its first step in the second functional, once it is predicted to gain under 4 meV more in the first or 8 meV in the second, and that gain is counted. One that runs out of steps may have up to 50 meV left. The size correction (after Kumagai and Oba) uses a static permittivity of 37 to 44 by axis. Of two sites it is on the one that is lowest at a charge of +1, by 0.13 eV in PBEsol. Its other charges were started only there, and on another site its levels may differ.", "This method has missed carriers that trap themselves on low-spin Co in its oxides, so it may miss one on Fe here, and a level near a band edge may in truth be deeper.", "The remaining notes are on the crystal's structure and ground state.", "In an intermetallic compound, boride, carbide or silicide of a transition metal, the gap in r²SCAN can be too wide as well as too narrow."], "caution": "Some of these results are doubtful; see the notes after them.", "structure": {"cell": {"a": 6.185, "c": 6.495}, "sites": [["Fe", "4f", 0.157, 0.157, 0], ["Ga", "4c", 0, 0.5, 0], ["Ga", "8j", 0.3447, 0.3447, 0.2637]], "relaxed_in": "r²SCAN", "starting_structure": "a measured one from the Crystallography Open Database"}, "values": {"host_band_gap_eV": 0.97, "stable_charges": [1, 0], "transition_levels": [{"charges": "+1/0", "above_valence_band_eV": 0.87, "below_conduction_band_eV": 0.1, "kind": "probably a shallow donor"}], "formation_energy_with_fermi_level_at_valence_band_top_eV": {"+1": -0.33, "0": 0.54}, "formation_energy_with_fermi_level_in_mid_gap_eV": 0.16, "growth_for_these_energies": {"favours_the_defect": "most", "chemical_potentials_from_elements_at_0_K_eV": {"Si": -0.22, "Ga": 0.0}, "in_equilibrium_with": ["elemental Ga", "solid FeSi₂ from the Materials Project"]}, "unpaired_electrons": {"+1": 0, "0": 1}}, "ground_state": {"method": "r²SCAN", "program": "our DFT code", "energy_above_hull_meV_per_atom": 0, "magnetic_order": "none"}, "notes_on_the_results": {"notes": ["Aligned by the mean electrostatic potential, HSE06's valence-band top lies 0.24 eV below r²SCAN's, and its conduction-band bottom 0.12 eV above r²SCAN's, whose gap is 0.61 eV with the supercell's settings. Unless it is said below, a deep level stays put while those edges move, so its depth changes by that edge's shift.", "At a charge of 0 the electron has a wide orbital made of the band's own states, so that electron's energy is counted from the conduction-band bottom, and moves with it from r²SCAN to HSE06.", "At a charge of +1, it has 3 Fe at 2.28 to 2.35 Å and 3 Ga at 2.69 to 2.78 Å, where Ga had 3 Fe at 2.37 to 2.47 Å and 3 Ga at 2.72 to 2.80 Å. At a charge of 0, with one unpaired electron and 59% of the atoms' spin on three Fe, it has 3 Fe at 2.30 to 2.37 Å and 3 Ga at 2.64 to 2.77 Å, where Ga had 3 Fe at 2.37 to 2.47 Å and 3 Ga at 2.72 to 2.80 Å.", "With the Fermi level at the valence-band top, the formation energy is 1.88 eV at a charge of −1. By these runs that charge is never stable, and in a larger cell the defect may not keep it.", "With the Fermi level less than 0.33 eV above the valence-band top its energy is below zero, so it would form until it had pushed the Fermi level back.", "The level (+1/0) is probably shallow, since nearly all of its depth is the correction for the cell's size. Only the nearest neighbours are listed, so longer bonds may be left out. HSE06 may make the gap of a non-magnetic compound of Fe far too wide, as it does pyrite's by over 1 eV, so levels may lie nearer one edge or both than is given. The edges' error also passes into the formation energies of charged states, and of those with a shallow or localised carrier."]}, "run_times": {"this_property": ["Our DFT code, r²SCAN single point (16 atoms, 36 k-points): 9 s on 4 vCPUs (AMD EPYC).", "Our DFT code, HSE06 single point with band energies (16 atoms, 54 k-points, bands at 3 k-points): 88 s on 16 vCPUs (AMD EPYC).", "Our DFT code, r²SCAN single point with band energies (16 atoms, 5×5×5 k-mesh, bands at 4 k-points): 9 s on 4 vCPUs (AMD EPYC).", "Our DFT code, r²SCAN DFPT Γ-point phonons, permittivity and Born charges with their ground state (16 atoms, 5×5×5 k-mesh, 5×5×5 k-mesh for the density and further k-points of its own for the field's response): 75 s on 16 vCPUs (AMD EPYC).", "pydefect, finite-size charge corrections, 9 runs: 2 to 3 s each on 4 vCPUs (Intel Xeon), summing to 19 s.", "Its runs, timed or not, include those on the perfect crystal, and any on an element, but not those behind its hull of competing phases."]}}